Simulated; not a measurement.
{"formula": "PdAu3", "space_group": "Pm-3m", "property": "relaxed structure and ground state", "method": {"name": "r²SCAN+D3", "program": "dft", "in_general": "The crystal is relaxed with density functional theory in a plane-wave PAW code, using r²SCAN+D3, with spin. That is r²SCAN, a meta-GGA functional, with the D3(BJ) correction for dispersion forces. DFT starts from a learned potential's guess (PET-MAD or PET-OMat) where that lies near the starting structure, and from the starting structure too where the guess goes far. A few collinear magnetic orders are tried wherever a moment survives, and the relaxation keeps the starting symmetry unless such an order lowers it. All this is at 0 K, for perfectly ordered crystals, without zero-point energy, spin–orbit coupling or a Hubbard U. D3 adds an attraction between pairs of atoms, whose strength goes by their elements and their numbers of neighbours. It is used with Becke–Johnson damping and without its three-body term. D4 has one, but its pair terms differ too, since they depend on charges and have other fitted numbers. In the binding between layers, chains or molecules, that difference outweighed the triples in about half of 38 crystals that we compared. For some elements the pairs' strength can change abruptly with the number of neighbours, which put steps of up to 75 meV per atom in the energies of their measured crystals as we scaled the cells. Such steps turned up with Cr, Mn, Fe, Co, Ni, Ge, Mo, Tc, Ru, Pd, In, Sn, W, Re, Tl and Pb, though seldom with some of them.", "caveats": ["It usually exists as a random alloy. This is an ordered model of it, of the Cu₃Au type."]}, "notes": ["The dispersion term of r²SCAN+D3 can change abruptly with an atom's number of neighbours. As we scaled measured crystals' cells, this put steps of up to 2 meV per atom in the energies of some with Pd. We didn't check this crystal or its elements' references for such a step. One could make its cell and energy wrong."], "values": {"volume_Å3_per_atom": 16.51, "density_g_per_cm3": 17.53, "formation_energy_eV_per_atom": -0.089, "band_gap_eV": 0.0, "magnetic_order": "none"}, "structure": {"cell": {"a": 4.042}, "sites": [["Pd", "1a", 0, 0, 0], ["Au", "3c", 0, 0.5, 0.5]], "relaxed_in": "r²SCAN+D3", "starting_structure": "a calculated one from the Materials Project", "before_relaxation": {"space_group": "Pm-3m", "cell": {"a": 4.071}, "sites": [["Pd", "1a", 0, 0, 0], ["Au", "3c", 0, 0.5, 0.5]]}}, "notes_on_the_results": {"notes": ["Relaxed PdAu₃: space group Pm-3m, 4 atoms in the primitive cell, 16.51 Å³ per atom, 17.53 g/cm³", "Neighbours: Pd has 12 Au at 2.86 Å [cuboctahedron]. Au has 4 Pd at 2.86 Å and 8 Au at 2.86 Å [cuboctahedron].", "Formation energy: −0.089 eV per atom, from fcc Pd (space group Fm-3m, ferromagnetic in r²SCAN+D3, unlike the real metal; the moments lower it by about 10 meV per atom) and fcc Au (space group Fm-3m).", "Magnetism: no moments. No lower state came from starting with parallel spins.", "Band gap (r²SCAN+D3): none, so it is a metal. The density of states at the Fermi level, averaged over about 0.1 eV, is 0.32 per eV per atom."]}, "run_times": {"this_calculation": ["The learned potential PET-MAD, first guess at the structure, which DFT may not use (4 atoms): 17 s on 4 vCPUs (AMD EPYC).", "r²SCAN+D3 single point, 4 runs (4 atoms): from 3 s (128 k-points, spin-polarised) to 4 s (500 k-points, spin-polarised, light settings) on 4 vCPUs (AMD EPYC), summing to 13 s.", "r²SCAN+D3 relaxation, 2 runs (4 atoms): 4 s (9×9×9 k-mesh, 5 steps) and 9 s (3,456 k-points, 6 steps) on 4 vCPUs (AMD EPYC).", "r²SCAN+D3 single point with band energies (4 atoms, 686 k-points, bands at 140 k-points): 5 s on 4 vCPUs (AMD EPYC).", "s-dftd3, D3 dispersion energies at several volumes (4 atoms): 1 s on 4 vCPUs (Intel Xeon).", "Together these used 3.3 vCPU-minutes."]}}